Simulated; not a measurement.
{"formula": "La2CoPd3Ge4", "space_group": "P4mm", "property": "relaxed structure and formation energy", "method": {"name": "r²SCAN", "program": "dft", "known_error": "On alloys and other crystals with few anions or none in our tests, it missed measured formation enthalpies by 0.05 eV per atom and volumes by 1.5% on average. Its competing phases and elements may have used any of our builds. Put on one zero, their energies agreed within 0.13 meV per atom in nine of ten, but about one magnetic run in fifty ended in another state."}, "notes": ["A learned potential took the relaxation's first steps, and DFT finished it. No distortion of lower symmetry was looked for, except any that an order of spins or orbitals brings, so the crystal may be unstable against one.", "The hull is built from a list of measured and predicted phases of these elements, in the same method. Most of those were relaxed by a learned potential and then loosely by DFT, which in a few left the potential's cell as it was.", "In our tests the cohesive energies of 22 transition metals missed by 0.4 eV per atom on average, and a compound carries its elements' errors in proportion.", "The states at the Fermi level are averaged over about 0.1 eV.", "A label such as La1 counts that element's sites, in the structure's order.", "Our list of phases has no other structure of this formula, so none was compared.", "r²SCAN puts the magnetic metals Cr, Fe and Co too low in energy beside many of their compounds, so one that has been made can seem unstable, most of all where that element is among its competing phases. In our tests, the formation energies of CoSb, Co₂P, Zr₂Co, HfCo₂, FeGe, FeSi and Cr₃Si lay about 0.1 to 0.2 eV per atom above measured ones, but those of Pt's alloys with Cr or Fe (CrPt₃, FePt, FePt₃ and Fe₃Pt) lay about as far below."], "values": {"formation_energy_eV_per_atom": -0.783, "energy_above_hull_meV_per_atom": 16, "cohesive_energy_eV_per_atom": 4.82, "band_gap_eV": 0.0, "states_at_fermi_level_per_eV_per_atom": 0.61, "unenhanced_sommerfeld_coefficient_mJ_per_K2_per_mol_of_atoms": 1.44, "density_g_per_cm3": 8.41, "volume_Å3_per_atom": 18.69, "magnetic_order": "none", "dimensions_of_bonding": 3, "is_polar": true, "nearest_neighbours_Å": {"Co–Ge": 2.35, "Pd–Ge": 2.51, "La–Ge": 3.16, "La–Pd": 3.31}, "neighbours": {"La1": "8 Pd (4 at 3.31 and 4 at 3.37 Å), 8 Ge (4 at 3.32 and 4 at 3.34 Å) and 1 Co at 3.58 Å [1 more Ge at 4.00 Å]", "La2": "8 Ge (4 at 3.16 and 4 at 3.25 Å), 4 Pd at 3.31 Å and 4 Co at 3.32 Å [1 more Ge at 3.80 Å]", "Co": "5 Ge (1 at 2.35 and 4 at 2.41 Å) and 5 La (4 at 3.32 and 1 at 3.58 Å)", "Pd1": "5 Ge (1 at 2.51 and 4 at 2.54 Å) and 4 La at 3.31 Å", "Pd2": "4 Ge (2 at 2.53 and 2 at 2.59 Å), 4 Pd at 3.07 Å and 4 La (2 at 3.31 and 2 at 3.37 Å)", "Ge1": "1 Co at 2.35 Å, 4 Pd at 2.59 Å and 4 La at 3.25 Å", "Ge2": "5 Pd (1 at 2.51 and 4 at 2.53 Å) and 4 La at 3.32 Å [1 more La at 3.80 Å]", "Ge3": "2 Co at 2.41 Å, 2 Pd at 2.54 Å, 4 Ge at 3.07 Å and 4 La (2 at 3.16 and 2 at 3.34 Å)"}, "shortest_distances_of_other_pairs_Å": {"Co–Pd": 3.87}, "lowest_mixture_of_other_formulas": [{"formula": "LaPd2Ge2", "space_group": "I4/mmm", "share_of_atoms": 0.75, "formation_energy_eV_per_atom": -0.886, "structure_is_from": "the Materials Project"}, {"formula": "LaCo2Ge2", "space_group": "I4/mmm", "share_of_atoms": 0.25, "formation_energy_eV_per_atom": -0.537, "structure_is_from": "the Materials Project"}], "energy_above_that_mixture_meV_per_atom": 16}, "structure": {"cell": {"a": 4.339, "c": 9.927}, "sites": [["La", "1a", 0, 0, 0], ["La", "1b", 0.5, 0.5, 0.4883], ["Co", "1a", 0, 0, 0.361], ["Pd", "1b", 0.5, 0.5, 0.1239], ["Pd", "2c", 0.5, 0, 0.7397], ["Ge", "1a", 0, 0, 0.5975], ["Ge", "1b", 0.5, 0.5, 0.8715], ["Ge", "2c", 0.5, 0, 0.2562]], "relaxed_in": "r²SCAN", "before_relaxation": {"source": "a calculated one, made by putting other elements into a structure from the Materials Project or the Crystallography Open Database and relaxing it with the learned potential PET-OMat", "space_group": "P4mm", "cell": {"a": 4.34, "c": 10.091}, "sites": [["La", "1a", 0, 0, 0], ["La", "1b", 0.5, 0.5, 0.4869], ["Co", "1a", 0, 0, 0.3607], ["Pd", "1b", 0.5, 0.5, 0.1207], ["Pd", "2c", 0.5, 0, 0.7384], ["Ge", "1a", 0, 0, 0.5938], ["Ge", "1b", 0.5, 0.5, 0.8727], ["Ge", "2c", 0.5, 0, 0.2566]]}}, "notes_on_the_results": {"notes": ["The formation energy is relative to double hcp La, ferromagnetic fcc Co (lower in r²SCAN than its usual form), fcc Pd (ferromagnetic in r²SCAN, unlike the real metal; the moments lower that metal by about 10 meV per Pd atom) and diamond Ge.", "No lower state came from starting with parallel or opposed spins."]}, "run_times": {"relaxation_and_ground_state": ["The learned potential PET-OMat, first guess at the structure, which DFT may not use (10 atoms): 9 s on 4 vCPUs (Intel Xeon).", "r²SCAN single point, 9 runs (10 atoms): from 13 s (196 k-points, light settings) to 37 s (486 k-points) on 4 vCPUs (AMD EPYC), summing to 3.6 min.", "r²SCAN single point, 3 runs (20 atoms, spin-polarised, light settings): from 31 s (98 k-points) to 40 s (100 k-points) on 16 vCPUs (AMD EPYC), summing to 1.8 min.", "r²SCAN relaxation (10 atoms, 196 k-points, 5 steps): 28 s on 4 vCPUs (AMD EPYC).", "r²SCAN single point with band energies (10 atoms, 256 k-points, bands at 126 k-points): 13 s on 16 vCPUs (AMD EPYC).", "Together these used 49 vCPU-minutes."]}}